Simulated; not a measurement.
{"formula": "KNaNdTaO5", "space_group": "P4/nmm", "property": "point defect", "of": {"defect": "K vacancy"}, "method": {"name": "r²SCAN supercell at one k-point, searched from several starting structures in PBEsol, corrected for its size, and set against HSE06's band edges", "program": "VASP 6.6.1, with our DFT code for the band edges and the permittivity, and pydefect 0.10.1 for the correction", "known_error": "This sort of defect wasn't checked systematically, but donors' levels deeper than 0.1 eV were 0.4 eV from measured ones on average, and anion vacancies' 0.6 eV, and localised holes were up to 0.8 eV too deep; formation energies were 0.5 eV off for Schottky and Frenkel pairs, nearly all in halides, and a like calculation of neutral oxygen vacancies was 0.8 eV off."}, "notes": ["Charges from +1 to −1 were calculated, in a supercell of 72 atoms whose images lie 11.5 Å apart. There, at one mean-value k-point, away from Γ, VASP relaxed five defect structures with PBEsol, and then, with r²SCAN, the best at each charge that the defect held. A relaxation stops, often at its first step in the second functional, once it is predicted to gain under 4 meV more in the first or 8 meV in the second, and that gain is counted. One that runs out of steps may have up to 50 meV left. The size correction (after Kumagai and Oba) uses a static permittivity of 11.9 to 12.9 by axis.", "In such a compound of Ta, HSE06's gap may be too wide as well as too narrow, and the levels' depths err with it. The edges' error also passes into the formation energies of charged states, and of those with a shallow or localised carrier.", "The remaining notes are on the crystal's structure and ground state.", "Nd is calculated as trivalent, with its 4f electrons held in the core, so their moment and levels are left out. Its PAW file is pslibrary's, regenerated with an added f projector that was set by agreement with VASP.", "The gap in r²SCAN is usually too narrow, but the 4f levels that are left out, above all Pr's and Tb's, can really lie inside a wide gap, and make the real one narrower still.", "The ground state's values with spin–orbit coupling are our DFT code's without it, plus the changes that VASP finds in r²SCAN, since our DFT code can't add it with our PAW files that hold 4f electrons in the core."], "caution": "Some of these results are doubtful; see the notes after them.", "structure": {"origin_choice": 2, "cell": {"a": 5.742, "c": 8.246}, "sites": [["K", "2a", 0.75, 0.25, 0], ["Na", "2c", 0.25, 0.25, 0.2409], ["Nd", "2b", 0.75, 0.25, 0.5], ["Ta", "2c", 0.25, 0.25, 0.7431], ["O", "2c", 0.25, 0.25, 0.9664], ["O", "8j", 0.0201, 0.0201, 0.6726]], "relaxed_in": "r²SCAN", "starting_structure": "a calculated one from the Materials Project"}, "values": {"host_band_gap_eV": 4.97, "stable_charges": [0, -1], "further_charges_may_be_stable": true, "transition_levels": [{"charges": "0/-1", "above_valence_band_eV": 1.15, "below_conduction_band_eV": 3.82, "kind": "hole localised at the defect"}], "formation_energy_with_fermi_level_at_valence_band_top_eV": {"0": 1.46, "-1": 2.6}, "formation_energy_with_fermi_level_in_mid_gap_eV": 0.12, "growth_for_these_energies": {"favours_the_defect": "most", "chemical_potentials_from_elements_at_0_K_eV": {"K": -2.36}, "in_equilibrium_with": ["O₂ gas at 1000 K and 1 bar", "solid Na₃TaO₄ (structure by analogy)", "solid Nd₃TaO₇", "solid NdTaO₄ from the Materials Project"]}, "opposite_growth": {"chemical_potentials_from_elements_at_0_K_eV": {"K": 0.0}, "in_equilibrium_with": ["elemental K"], "adds_to_formation_energy_eV": 2.36}, "unpaired_electrons": {"0": 1, "-1": 0}, "capture_of_a_carrier": {"charge_before": 0, "captures": "electron", "zero_phonon_line_eV": 3.82, "relaxation_energy_eV": 1.81, "mean_phonon_energy_meV": 48, "huang_rhys_factor": 37.8, "classical_barrier_to_nonradiative_capture_eV": 0.56, "emission_peak_if_radiative_eV": 2.01, "emission_width_at_300_K_eV": 0.81}}, "ground_state": {"method": "r²SCAN", "program": "our DFT code", "energy_above_hull_meV_per_atom": 0, "magnetic_order_without_4f_moments": "none"}, "notes_on_the_results": {"notes": ["Aligned by the mean electrostatic potential, HSE06's valence-band top lies 0.72 eV below r²SCAN's, and its conduction-band bottom 0.30 eV above r²SCAN's, whose gap is 3.95 eV with the supercell's settings. These values leave out spin–orbit coupling, which hardly changes the ground state's gap. The 4f electrons of Nd are held in the core, so any band edge, level or trapping that they would bring is left out. Unless it is said below, a deep level stays put while those edges move, so its depth changes by that edge's shift.", "At the level (0/−1) the hole is localised on a pair of O that were 2.63 Å apart. Its energy is taken from the orbital that it empties, in the distorted cell with that orbital filled, since r²SCAN would spread it out, and moves with the valence-band top from r²SCAN to HSE06. It isn't known whether the defect can turn positive, since no starting structure put a second hole into the first one's distortion.", "At a charge of −1, its 12 nearest O (at first 2.88 to 3.38 Å away) move about 0.05 Å outwards, and its 4 nearest Na (at first 3.49 Å away) move about 0.1 Å inwards. At a charge of 0 the defect has the localised hole. It is shared by two O, which close from 2.63 to 2.27 Å and hold 46% and 42% of its orbital.", "At a charge of 0 the defect can capture an electron from the conduction-band bottom, which frees 3.82 eV. The atoms then move, by 4.7 amu^½ Å in mass-weighted distance, and give 1.81 eV to phonons, so the emission peaks at 2.01 eV. Of that relaxation, 0.44 eV is the correction for the cell's size, mostly for the ions' polarisation beyond it. The motion and its forces are only those within the cell. By the forces that set off that motion, the phonons' mean energy is 48 meV, and so the Huang–Rhys factor is 38. That makes the band 0.69 eV wide at half its height in the cold, and 0.81 eV at 300 K. The two states' parabolas cross 0.56 eV up, which is the classical barrier to capture without light. Any error in HSE06's gap passes into these energies. Stiff modes rule the phonons' mean energy, so the Huang–Rhys factor is a lower bound. In our tests in GaN, this method's emission peaks were 0.15 to 0.9 eV too low.", "With the Fermi level at the valence-band top, Na on K's site and a distant vacancy of Na together cost 1.7 eV less, so there this vacancy may turn into such a pair. By this method a hole also traps itself in the perfect crystal, by 0.81 eV, so no more than the rest of its depth binds it to the defect.", "O₂ is taken as no richer than at 1000 K and 1 bar, and all else is at 0 K. With the Fermi level less than 2.37 eV below the conduction-band bottom its energy is below zero, so it would form until it had pushed the Fermi level back."]}, "run_times": {"this_property": ["Our DFT code, r²SCAN single point (18 atoms, 36 k-points): 5 s on 4 vCPUs (AMD EPYC).", "Our DFT code, HSE06 single point (18 atoms, 32 k-points): 19 s on 16 vCPUs (AMD EPYC).", "Our DFT code, r²SCAN single point with band energies (18 atoms, 64 k-points, bands at 4 k-points): 15 s on 4 vCPUs (Intel Xeon).", "Our DFT code, r²SCAN DFPT Γ-point phonons, permittivity and Born charges with their ground state (18 atoms, 36 k-points): 2.6 min on 16 vCPUs (AMD EPYC).", "pydefect, finite-size charge corrections, 11 runs: 1 to 4 s each on 4 vCPUs, summing to 27 s.", "Its runs, timed or not, include those on the perfect crystal, and any on an element, but not those behind its hull of competing phases."]}}